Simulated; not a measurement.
{"formula": "Rb2Pu3Se6", "space_group": "C2/m", "property": "band gap", "method": {"name": "HSE06, without phonons or spin–orbit coupling", "program": "The DFT code, with its own PAW data", "known_error": "We have no test on such magnets, and in our tests on four magnetic dioxides of actinides HSE06 missed the measured gap by 0.3 eV on average."}, "notes": ["HSE06 with spin–orbit coupling isn't set up here for magnets.", "Spin–orbit coupling, which is left out, splits a partly filled f shell, and may change this gap markedly.", "The remaining notes are on the crystal's structure and ground state.", "A partly filled 5f shell has several states in r²SCAN, and a calculation can end in one that is up to 0.1 eV per atom above the lowest, with another gap and another ranking of the magnetic orders.", "r²SCAN puts the filled 5f levels of plutonium too high and the empty ones too low, which can close a gap, and then makes its magnetic order unreliable.", "r²SCAN+rVV10 can give a metal moments that are too large, or that the real one lacks, and can choose the wrong order."], "caution": "The crystal's structure or ground state is in some doubt; see the notes after the results.", "structure": {"cell": {"a": 7.365, "b": 12.618, "c": 8.333, "beta": 106.48}, "sites": [["Rb", "4g", 0, 0.167, 0], ["Pu", "2c", 0, 0, 0.5], ["Pu", "4h", 0, 0.3347, 0.5], ["Se", "4i", 0.2676, 0, 0.3037], ["Se", "8j", 0.2312, 0.1696, 0.6924]], "relaxed_in": "r²SCAN+rVV10", "starting_structure": "a calculated one from the Alexandria database"}, "values": {"band_gap_eV": 0.62, "gap_type": null, "least_direct_gap_eV": null, "band_gap_with_spin_orbit_eV": null}, "ground_state": {"method": "r²SCAN+rVV10", "program": "dft", "energy_above_hull_meV_per_atom": 18, "band_gap_eV": 0.0, "band_gap_with_spin_orbit_eV": 0.0, "magnetic_order": "ferromagnetic"}, "notes_on_the_results": {"notes": ["By itself the majority spin has a gap of 0.62 eV, and the minority spin one of 3.72.", "The band edges were sought over the whole zone, but the least direct gap wasn't.", "HSE06's state is the lowest that the DFT code found in a search among other orbitals, spin states and valences, in the ground state's cell and magnetic order.", "It lies 8.7 meV per atom below the state that HSE06 reaches without a search, which has no gap.", "Atoms of Pu whose moments are alike in size in r²SCAN+rVV10, at about 4.57 μB, have from 4.53 to 4.87 μB in it.", "Its electrons have less symmetry than the structure, which wasn't relaxed in that state.", "A distortion would probably widen the gap.", "The search can miss a lower state, and doesn't try orders of the charges or orbitals that need a larger cell.", "The gap is from a k-mesh of 45 points, and is 3% narrower on one of 112.", "The structure was relaxed as a metal's, since r²SCAN+rVV10 leaves it no gap.", "The remaining notes are on the crystal's structure and ground state.", "The ground state's moments on plutonium are the spins alone, without the orbital moments that spin–orbit coupling brings. The real moments on plutonium, and their order, may be quite different, or they may vanish."]}, "run_times": {"this_property": ["HSE06 single point (11 atoms, 45 k-points, spin-polarised): 83 s on 16 vCPUs (Intel Xeon).", "HSE06 search for a lower state of the electrons (11 atoms, 45 k-points, spin-polarised): 47 min on 16 vCPUs (Intel Xeon).", "HSE06 single point with a search for the band edges (11 atoms, 45 k-points, spin-polarised): 1.7 min on 16 vCPUs (Intel Xeon).", "HSE06 single point with a search for the band edges, on a denser k-mesh (11 atoms, 112 k-points, spin-polarised): 8.4 min on 16 vCPUs (Intel Xeon).", "Together these used 16 vCPU-hours."]}}